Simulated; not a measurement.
{"formula": "AgInS2", "space_group": "Pna2_1", "property": "Seebeck coefficient against doping and temperature", "of": {"carriers": "electrons"}, "method": {"name": "Boltzmann equation at a constant relaxation time, on r²SCAN's bands with spin–orbit coupling", "program": "The DFT code and BoltzTraP2 26.3.1", "known_error": "In our tests on 18 doped crystals with gaps under 1 eV in r²SCAN, it missed 76 measured coefficients by 24 μV/K in the median, and nine in ten by under 100. Our checks add no k-points between the lines that a note describes, so a value can occasionally be off by several times what they show, above all where many bands cross near an edge, as in a supercell."}, "notes": ["Each mass is that of one parabolic band with as many electrons and the same conductivity or Seebeck coefficient. Those are of the electrons alone, and count the undoped crystal's own among them.", "The values without an axis are for grains of all orientations side by side.", "While one sign of carrier conducts, the coefficient depends on how the relaxation time changes with energy, and not on its length. The second set of values has scattering in proportion to the density of states, which in doped crystals missed measurements by more, nearly always falling short, and sometimes had the wrong sign.", "The highest power factor is sought among the dopings of 10¹⁷ to 10²¹ per cm³ that give the coefficient the carriers' own sign, and leave the Fermi level within 0.5 eV of the gap.", "Doping only moves the Fermi level in the static crystal's bands, which is crude at 10²¹ per cm³. Phonon drag and polarons are left out, and whether the crystal can be so doped or so heated isn't calculated.", "The remaining notes are on the crystal's structure and ground state.", "r²SCAN puts Cu's and Ag's filled d levels too high, so such a compound's gap is typically 0.6 to 1.1 eV too narrow, and can close."], "values": {"net_doping_per_cm3": [1e+18, 1e+19, 1e+20, 1e+21], "seebeck_coefficient_microvolt_per_K": {"300 K": [-247, -91, -26, null], "600 K": [-340, -160, -52, null], "900 K": [-395, -211, -78, null]}, "seebeck_coefficient_with_scattering_by_density_of_states_microvolt_per_K": {"300 K": [-198, null, -6, null], "600 K": [-281, -106, -13, null], "900 K": [-332, -148, -24, null]}, "seebeck_coefficient_by_axis_microvolt_per_K": {"a": {"300 K": [-246, -91, -26, null], "600 K": [-339, -159, -52, null], "900 K": [-394, -210, -77, null]}, "b": {"300 K": [null, null, -26, null], "600 K": [-340, -160, -52, null], "900 K": [-395, -211, -78, null]}, "c": {"300 K": [-247, -91, -27, null], "600 K": [-340, -161, -53, null], "900 K": [-396, -212, -79, null]}}, "conductivity_over_relaxation_time_1e18_per_ohm_m_s": {"300 K": [0.18, 1.7, 11, null], "600 K": [0.16, 1.5, 11, null], "900 K": [0.15, 1.4, 11, null]}, "conductivity_over_relaxation_time_by_axis_1e18_per_ohm_m_s": {"a": {"300 K": [0.18, 1.6, 11, null], "600 K": [0.16, 1.5, 11, null], "900 K": [0.15, 1.4, 10, null]}, "b": {"300 K": [null, 1.6, 10, null], "600 K": [0.15, 1.4, 10, null], "900 K": [0.14, 1.3, 10, null]}, "c": {"300 K": [0.2, 1.8, 12, null], "600 K": [0.18, 1.7, 12, null], "900 K": [0.16, 1.5, 12, null]}}, "undoped_seebeck_coefficient_microvolt_per_K": {"600 K": -660, "900 K": -450}, "undoped_seebeck_coefficient_with_scattering_by_density_of_states_microvolt_per_K": {"600 K": -785, "900 K": -508}, "undoped_seebeck_coefficient_by_axis_microvolt_per_K": {"a": {"600 K": -604, "900 K": -430}, "b": {"600 K": -689, "900 K": -466}, "c": {"600 K": -687, "900 K": -456}}, "undoped_conductivity_over_relaxation_time_1e18_per_ohm_m_s": {"600 K": 0.00048, "900 K": 0.021}, "undoped_conductivity_over_relaxation_time_by_axis_1e18_per_ohm_m_s": {"a": {"600 K": 0.00049, "900 K": 0.021}, "b": {"600 K": 0.00045, "900 K": 0.019}, "c": {"600 K": 0.00051, "900 K": 0.022}}, "undoped_carriers_of_each_sign_per_cm3": {"600 K": 2600000000000000.0, "900 K": 1.3e+17}, "fermi_level_above_the_conduction_band_bottom_eV": {"300 K": [0.0, 0.1, 0.41, null], "600 K": [-0.07, 0.08, 0.4, null], "900 K": [-0.16, 0.04, 0.38, null]}, "conductivity_mass_in_electron_masses": {"300 K": [0.15, 0.17, 0.25, null], "600 K": [0.17, 0.18, 0.26, null], "900 K": [0.19, 0.2, 0.27, null]}, "seebeck_mass_in_electron_masses": {"300 K": [0.14, 0.15, 0.19, null], "600 K": [0.15, 0.16, 0.19, null], "900 K": [0.16, 0.16, 0.19, null]}, "highest_power_factor_over_relaxation_time_1e10_W_per_m_K2_s": {"300 K": 1.5, "600 K": 4.0, "900 K": 7.2}, "doping_at_that_power_factor_per_cm3": {"300 K": 5e+18, "600 K": 1e+19, "900 K": 3e+19}, "seebeck_coefficient_at_that_power_factor_microvolt_per_K": {"300 K": -132, "600 K": -135, "900 K": -136}, "gap_of_these_bands_eV": 0.95}, "structure": {"cell": {"a": 7.049, "b": 8.297, "c": 6.744}, "sites": [["Ag", "4a", 0.0883, 0.124, 0], ["In", "4a", 0.0771, 0.6258, -0.0046], ["S", "4a", 0.0719, 0.6217, 0.3637], ["S", "4a", 0.0892, 0.1285, 0.3786]], "relaxed_in": "r²SCAN", "starting_structure": "a measured one from the Crystallography Open Database"}, "ground_state": {"method": "r²SCAN", "program": "dft", "energy_above_hull_meV_per_atom": 0, "magnetic_order": "none"}, "notes_on_the_results": {"notes": ["The bands have a gap of 0.95 eV, against a gap of 0.97 eV without spin–orbit coupling.", "Within 0.3 eV of their bottom, the conduction bands have minima at Γ (one valley).", "The sums count the calculated bands' states within 1.2 eV of the band edges, with BoltzTraP2's limit on the Fermi function's argument (fd._FD_XMAX) set to 60. For the second set, our script finds the mean squared velocity at each energy in bins of 0.005 meV, on up to eight randomly shifted k-meshes.", "BoltzTraP2 interpolated the bands from 424 k-points that symmetry leaves distinct, and misses further points near the edges by about 1 meV. The crystal's lattice planes lie up to 8.3 Å apart, so each k-point near a band edge was put on a line of 12 across the zone, at right angles to those planes. As a check, the sums were repeated with lines of half as many, and with a Fourier series that is smoother from one line to the next, each time with other random shifts. That changes the given tables of Seebeck coefficients and conductivities by 5% or less, with a coefficient's size taken as at least 86 μV/K and at most 500. Any that it changes by over 5%, or doesn't give, is null, as is an axis's coefficient wherever its conductivity is. So is any mass or power factor that rests on one, or itself changes by over 10%, or whose best doping isn't settled.", "The undoped values hang on the gap, and the coefficient above all on the assumption that electrons and holes have the same relaxation time. At 600 K they hold only for a perfect crystal, since a real one's defects can outnumber so few carriers. At 300 K so few carriers cross the gap that they aren't given.", "A Seebeck coefficient is also null where the Fermi level would lie over 0.5 eV beyond the gap, which wasn't calculated."]}, "run_times": {"this_property": ["r²SCAN+SOC single point with band energies, 6 runs (16 atoms, 48 k-points): from 42 s (bands at 21 k-points) to 14 min (bands at 158 k-points) on 16 vCPUs, summing to 26 min.", "BoltzTraP2, band interpolation and Boltzmann transport, 3 runs (16 atoms, 18 bands): from 19 s to 24 s (both of those: 424 irreducible k-points) on 4 vCPUs (AMD EPYC), summing to 64 s.", "BoltzTraP2, band interpolation and search for valleys (16 atoms, 18 bands, 113 irreducible k-points): 6 s on 4 vCPUs (AMD EPYC).", "Together these used 7.1 vCPU-hours."]}}